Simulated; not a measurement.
{"formula": "NiS6Br2", "space_group": "P-1", "property": "effective masses", "method": {"name": "r²SCAN+rVV10 without spin–orbit coupling or phonons, as the bare bands' conductivity masses, averaged over each edge's carriers at 300 K", "program": "The DFT code and BoltzTraP2 26.3.1"}, "notes": ["A carrier's mass is the harmonic mean over directions.", "The distance to the next band is the least at one k-point, among the states within 0.1 eV of the edge.", "Coordinates of k are in the reciprocal axes of the conventional cell."], "caution": "Some of these results are doubtful; see the notes after them.", "values": {"electron_mass_mₑ": 1.5, "electron_masses_by_direction_mₑ": {"at 13° from [1−10]": 0.62, "at 14° from c": 3.5, "at 26° from [110]": 15}, "electron_density_of_states_mass_mₑ": 3.0, "effective_density_of_conduction_states_at_300_K_per_cm3": 1.3e+20, "conduction_bottom_at": "zone-boundary point k = (0.5, 0.5, 0)", "distance_to_the_next_conduction_band_eV": 1.05, "hole_mass_mₑ": 3.3, "hole_masses_by_direction_mₑ": {"at 4° from a": 1.4, "at 14° from [01−1]": 10, "at 10° from [011]": 11}, "hole_density_of_states_mass_mₑ": 7.8, "effective_density_of_valence_states_at_300_K_per_cm3": 5.5e+20, "valence_top_at": "zone-boundary point k = (0.5, 0.5, 0.5)", "distance_to_the_next_valence_band_eV": 0.18}, "structure": {"cell": {"a": 4.177, "b": 7.189, "c": 7.814, "alpha": 61.18, "beta": 87.12, "gamma": 81.68}, "sites": [["Ni", "1a", 0, 0, 0], ["S", "2i", 0.062, 0.2529, 0.2613], ["S", "2i", 0.1304, 0.0134, 0.7226], ["S", "2i", 0.1568, 0.7262, 0.5079], ["Br", "2i", 0.4025, 0.7073, 0.1285]], "relaxed_in": "r²SCAN+rVV10", "starting_structure": "a calculated one from the Open Quantum Materials Database"}, "ground_state": {"method": "r²SCAN+rVV10", "program": "dft", "energy_above_hull_meV_per_atom": 97, "magnetic_order": "none"}, "notes_on_the_results": {"notes": ["HSE06 puts the valence top at zone-boundary point k = (0.5, 0.5, 0), so the holes' masses may differ from these.", "The gap of these bands, 0.81 eV, is well under HSE06's with spin–orbit coupling, 2.21, but HSE06 can overstate the gaps of such compounds, so either may be the nearer.", "The remaining notes are on the crystal's structure and ground state.", "At its size, the gap in r²SCAN+rVV10 is typically 20 to 40% too narrow, by our tests, and can be under half the real one."], "on_the_method": {"known_error": "We have no test on bands as narrow as its holes', whose masses depend strongly on the functional, and whose real carriers often hop as small polarons."}}, "run_times": {"this_property": ["r²SCAN+rVV10 single point with band energies, 5 runs (9 atoms, 120 k-points): from 10 s (bands at 267 k-points) to 26 s (bands at 320 k-points) on 16 vCPUs (Intel Xeon), summing to 73 s.", "BoltzTraP2, band interpolation and Boltzmann transport (9 atoms, 3 bands, 665 irreducible k-points): 8 s on 4 vCPUs (AMD EPYC).", "Together these used 20 vCPU-minutes."]}}